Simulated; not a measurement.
{"fragment": "acac", "formula": "C5H7O2", "abbreviations": {"acac": "acetylacetonate, C5H7O2"}, "face": "NiAl(110)", "about": "Part of a network of reactions for the thermal atomic layer deposition of NiAl on itself. The slab was cut from the crystal at rev-vdW-DF2's lattice (a = 2.881 Å), and is 6.2 Å thick, with its lowest 50% of atoms held and Al and Ni outermost. In rev-vdW-DF2 it had the lowest surface energy of 8 endings of 5 low-index faces that aren't polar, each in its smallest cell, at chemical potentials midway between those of the film's equilibria with its two neighbouring solids. In rev-vdW-DF2's tests of this slab with Cl, CO and an adatom, a finer k-mesh than the energies' moved an energy of adsorption by up to 0.02 eV (1.2%), a wider cell (where the site was the same) by 0.01 eV (1.1%), and more held layers by 0.04 eV (2.9%), where the percentages are of those energies' mean size.", "method": "Plane-wave PAW DFT. rev-vdW-DF2 made the structures and vibrations, from starts that learned potentials proposed, and r²SCAN+rVV10, optB88-vdW and RPBE are single points on those structures. optB88-vdW is close kin to rev-vdW-DF2, so their agreement shows little, and RPBE has no dispersion, so it binds large fragments too weakly. A star marks what is adsorbed. Each fragment is alone in its cell on a clean face, where a film that grows is crowded and rough. Energies are electronic, with no zero-point energy unless they say so. The slab is Al32Ni32, with its lowest 32 atoms held, in a cell of 0.94 nm² by 25 Å, with a dipole correction. Its k-mesh is 2×2 shifted for structures and 3×3 for energies, which are extrapolated from a Gaussian smearing of 0.2 eV. Each energy had a search for lower electronic states. rev-vdW-DF2's also tested for a magnet, and the other methods have spin only where it found one. Free molecules and solids were relaxed in rev-vdW-DF2 too, in cells and meshes of their own, and each method has one cutoff for them and the slab. Atoms count as bonded within 1.22 times the sum of their covalent radii plus 0.1 Å, and hollows of different stacking aren't told apart. Wavenumbers are with the slab held still, so by the reduced mass the stretch of a bond to one of its atoms is too low, by up to about half where that atom is much the lighter.", "search": "The learned potential PET-MAD relaxed 112 starts, which were made by docking it at random sites. It then tried 96 changes to the lowest. Another learned potential relaxed 144 more starts. DFT relaxed 5 of the proposed structures.", "known_errors": ["Against 9 binding energies of H, O and small molecules on Ru, Rh and Ir, derived from measurements, the mean absolute error was 0.33 eV (29% of the mean size) in rev-vdW-DF2, 0.49 (43%) in r²SCAN+rVV10, 0.33 (29%) in optB88-vdW and 0.29 (25%) in RPBE. In rev-vdW-DF2, all of them were too strong. RPBE's error is mostly that of NH₃ and two alkanes, which it binds too weakly or not at all. In rev-vdW-DF2, 7 differences between them of over 0.2 eV (0.61 on average) were 25% off, and 100% had the right sign. So rev-vdW-DF2 missed our pass mark (0.2 eV and 25%, with differences under 50% off and 85% right in sign). Trends between faces are barely tested. No measured case had a halogen, a precursor or a large ligand, or was on Mo or a compound.", "A random 75 early fragments were searched again, about three times as hard and from another seed. In rev-vdW-DF2 that found a state over 0.1 eV lower (3% of a mean formation energy) in 6 of them, by at most 0.8 eV. The larger ones among them had had about 50 to 65 starts on PET-MAD, where later ones have 112."], "formation_energy_eV": {"reaction": "5 CH4(g) + 2 H2O(g) → acac* + 8.5 H2(g)", "rev-vdW-DF2": 4.01, "r²SCAN+rVV10": 4.61, "optB88-vdW": 3.7, "RPBE": 5.82, "range": "2.12 eV, 47% of their mean size (0.91 eV without RPBE)", "signs": "agree"}, "in_rev-vdW-DF2": {"bonded": "O to 1 Al (×2)", "bonds_to_the_slab_Å": {"O6–Al(s)": [1.83], "O14–Al(s)": [1.83]}, "own_bonds_Å": {"C1–C5": 1.5, "C5–O6": 1.29, "C5–C7": 1.4, "C7–C9": 1.4, "C9–C10": 1.5, "C9–O14": 1.29}, "bader_charge_e": -0.98, "bader_charges_e": {"C1": 0.01, "C5": 0.77, "O6": -1.34, "C7": -0.04, "C9": 0.77, "C10": 0.01, "O14": -1.34}, "work_function_eV": {"clean": 4.89, "with_it": 3.79}, "largest_move_of_a_slab_atom_Å": 0.21, "poses_and_their_eV_above_it_on_the_structures_mesh": [["O to 1 Al (×2)", 0.0], ["C to 1 Ni (×2); O to 2 Al (×2)", 0.06], ["O to 1 Al; C to 1 Ni (×2); O to 2 Al", 0.09], ["O to 1 Al and 1 Ni (×2)", 0.47]], "structure_Å": "C1 0.00 0.00 3.73; H2 0.24 -0.81 3.02; H3 0.55 -0.16 4.67; H4 -1.08 -0.06 3.92; C5 0.33 1.31 3.08; O6 -0.37 1.60 2.04; C7 1.35 2.12 3.59; H8 1.85 1.77 4.49; C9 1.77 3.36 3.08; C10 2.88 4.11 3.74; H11 3.73 4.16 3.03; H12 3.22 3.65 4.68; H13 2.57 5.15 3.92; O14 1.26 3.92 2.04; Al(s) -0.45 1.60 0.21; Al(s) 1.23 3.99 0.21"}, "run_times": ["a search for a fragment's poses with the learned potential PET-MAD (78 atoms): 501 s on 16 vCPUs (AMD EPYC).", "relaxations with a learned potential, and not DFT (78 atoms): 27 s on one shared H100.", "rev-vdW-DF2 relaxation of a slab, 6 runs (64 to 78 atoms): 23 to 136 s each on 16 vCPUs (AMD EPYC).", "rev-vdW-DF2 single point on a slab, with a search for lower electronic states, 4 runs (64 to 78 atoms): 12 to 259 s each on 16 vCPUs (AMD EPYC).", "r²SCAN+rVV10 single point on a slab, with a search for lower electronic states, 2 runs (64 to 78 atoms): 68 to 104 s each on 16 vCPUs (AMD EPYC).", "optB88-vdW single point on a slab, with a search for lower electronic states, 2 runs (64 to 78 atoms): 25 to 30 s each on 16 vCPUs (AMD EPYC).", "RPBE single point on a slab, with a search for lower electronic states, 2 runs (64 to 78 atoms): 17 to 25 s each on 16 vCPUs (AMD EPYC).", "rev-vdW-DF2 force constants of an adsorbate by finite differences in the DFT code, 3 runs (78 atoms): 252 to 338 s each on 16 vCPUs (AMD EPYC)."]}